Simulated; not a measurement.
{"formula": "C8H18I4Si2", "space_group": "P-1", "property": "relaxed structure and formation energy", "method": {"name": "r²SCAN+rVV10", "program": "dft", "known_error": "On molecular and organic crystals with hydrogen in our tests, none with a Hubbard U, it put 14 formation energies 0.1 eV per atom below their measured enthalpies, and made volumes 5% too small, on average. Its competing phases and elements may have used any of our builds. Put on one zero, their energies agreed within 0.13 meV per atom in nine of ten, but about one magnetic run in fifty ended in another state."}, "notes": ["The values with spin–orbit coupling rest on a further run, with no atom moved. All the others leave it out.", "The hull is built from a list of measured and predicted phases of these elements, in the same method. Most of those were relaxed by a learned potential and then loosely by DFT, which in a few left the potential's cell as it was.", "The formation energy leaves out zero-point energy, which matters with so much hydrogen.", "The cohesive energy is relative to free atoms, and not to free molecules.", "An organic compound can lie far above the hull and still keep, since its bonds change only over high barriers.", "The groups are judged by their atoms' distances, and leave out bonds to metals.", "A label such as C1 counts that element's sites, in the structure's order.", "Our list of phases has no other structure of this formula, so none was compared.", "In a crystal of molecules, the gap in r²SCAN+rVV10 was typically 35 to 45% narrower than by G₀W₀ in our tests."], "structure": {"cell": {"a": 7.658, "b": 7.988, "c": 8.704, "alpha": 100.56, "beta": 106.51, "gamma": 115.08}, "sites": [["Si", "2i", 0.023, 0.0567, 0.1438], ["C", "2i", 0.0768, 0.3168, 0.2451], ["C", "2i", 0.1252, 0.3578, 0.4357], ["C", "2i", 0.1147, 0.6634, 0.8407], ["C", "2i", 0.2682, 0.4659, 0.2245], ["H", "2i", 0.0084, 0.7428, 0.5426], ["H", "2i", 0.0777, 0.5129, 0.7788], ["H", "2i", 0.1527, 0.6881, 0.9765], ["H", "2i", 0.1615, 0.5086, 0.4941], ["H", "2i", 0.2617, 0.3465, 0.5022], ["H", "2i", 0.2555, 0.7653, 0.828], ["H", "2i", 0.235, 0.4515, 0.0907], ["H", "2i", 0.3085, 0.615, 0.2945], ["H", "2i", 0.4066, 0.451, 0.2761], ["I", "2i", 0.2945, 0.181, 0.8321], ["I", "2i", 0.3287, 0.0329, 0.3101]], "relaxed_in": "r²SCAN+rVV10", "before_relaxation": {"source": "a measured one from the Crystallography Open Database", "space_group": "P-1", "cell": {"a": 7.639, "b": 8.033, "c": 8.854, "alpha": 100.11, "beta": 106.83, "gamma": 114.77}, "sites": [["Si", "2i", 0.0228, 0.0512, 0.1414], ["C", "2i", 0.0752, 0.306, 0.2442], ["C", "2i", 0.111, 0.3368, 0.4294], ["C", "2i", 0.1165, 0.6715, 0.8432], ["C", "2i", 0.2722, 0.4594, 0.2336], ["H", "2i", 0.0189, 0.7454, 0.5642], ["H", "2i", 0.0993, 0.5526, 0.7777], ["H", "2i", 0.126, 0.6676, 0.9529], ["H", "2i", 0.1586, 0.4708, 0.4867], ["H", "2i", 0.2156, 0.3043, 0.4812], ["H", "2i", 0.2431, 0.7802, 0.8531], ["H", "2i", 0.2478, 0.4428, 0.118], ["H", "2i", 0.3013, 0.5876, 0.2899], ["H", "2i", 0.3905, 0.4439, 0.2864], ["I", "2i", 0.2947, 0.1886, 0.8397], ["I", "2i", 0.325, 0.0231, 0.3047]]}}, "values": {"formation_energy_eV_per_atom": -0.222, "energy_above_hull_meV_per_atom": 42, "cohesive_energy_eV_per_atom": 3.95, "band_gap_eV": 3.24, "gap_is_direct": true, "least_direct_gap_eV": 3.24, "density_g_per_cm3": 2.6, "volume_Å3_per_atom": 13.54, "magnetic_order": "none", "formation_energy_with_spin_orbit_eV_per_atom": -0.219, "band_gap_with_spin_orbit_eV": 3.16, "least_direct_gap_with_spin_orbit_eV": 3.16, "covalent_groups_of_non_metals_per_formula_unit": {"C8H18I4Si2": 1}, "dimensions_of_bonding": 0, "is_polar": false, "nearest_neighbours_Å": {"C–H": 1.09, "C–C": 1.53, "Si–C": 1.91, "Si–I": 2.47}, "neighbours": {"Si": "1 C at 1.91 Å, 1 Si at 2.37 Å and 2 I at 2.47 and 2.48 Å [SiCI₂, with angles of 108 and 109°]", "C1": "3 C at 1.53 Å and 1 Si at 1.91 Å", "C2, C3 and C4": "3 H at 1.09 to 1.10 Å and 1 C at 1.53 Å", "H1, H2, H3, H4, H5, H6, H7, H8 and H9": "1 C at 1.09 to 1.10 Å", "I1 and I2": "1 Si at 2.47 to 2.48 Å"}, "lowest_mixture_of_other_formulas": [{"formula": "CH4", "space_group": "I-43m", "share_of_atoms": 0.703, "formation_energy_eV_per_atom": -0.258, "structure_is_from": "the Materials Project"}, {"formula": "SiI4", "space_group": "Pa-3", "share_of_atoms": 0.156, "formation_energy_eV_per_atom": -0.4, "structure_is_from": "the Materials Project"}, {"formula": "C", "share_of_atoms": 0.078}, {"formula": "SiC", "space_group": "P6_3mc", "share_of_atoms": 0.062, "formation_energy_eV_per_atom": -0.324, "structure_is_from": "the Materials Project"}], "energy_above_that_mixture_meV_per_atom": 42}, "measured": ["Measured at an unlisted temperature: a = 7.639 Å, b = 8.033 Å, c = 8.854 Å, α = 100.11°, β = 106.83° and γ = 114.77° (Hinchley et al., Journal of the Chemical Society, Dalton Transactions, 2001; COD 7010761). The relaxed volume is 2.4% smaller. In the measured cell, the relaxed fractional coordinates put every atom but H within 0.15 Å of its measured place, and every H within 0.34 Å. A measured place of H is often rough, above all where it was found with X-rays, which hardly see H and put it too near the atom that it is bonded to.", "Measured: volume 13.87 Å³/atom (293 K, diffraction)."], "notes_on_the_results": {"notes": ["DFT reaches this structure both by itself and after a learned potential has taken the relaxation's first steps. No distortion of lower symmetry was looked for, except any that an order of spins or orbitals brings, so the crystal may be unstable against one.", "The strongest bonds, judged by their lengths, form separate Si₂C₈H₁₈I₄ groups, and the shortest contact between those is H–H at 2.32 Å. Between atoms other than H it is C–I at 3.59 Å.", "The formation energy is relative to diamond Si, graphite, H₂ molecules and solid I₂.", "No moments survive from a start with parallel spins.", "The band gap is direct, at the zone-boundary point k = (0, 0.5, −0.5). Here k is in the reciprocal axes of the conventional cell."]}, "run_times": {"relaxation_and_ground_state": ["The learned potential PET-MAD, first guess at the structure, which DFT may not use (32 atoms): 15 s on 4 vCPUs (Intel Xeon).", "r²SCAN+rVV10 single point, 3 runs (32 atoms): from 5 s (18 k-points) to 12 s (3×3×3 k-mesh, spin-polarised) on 16 vCPUs (AMD EPYC), summing to 29 s.", "r²SCAN+rVV10 relaxation, 3 runs (32 atoms): from 15 s (18 k-points, 9 steps) to 27 s (3×3×3 k-mesh, 11 steps) on 16 vCPUs (AMD EPYC), summing to 58 s.", "r²SCAN+rVV10 single point with band energies, 3 runs (32 atoms, 3×3×3 k-mesh): from 9 s (bands at 15 k-points) to 14 s (bands at 125 k-points) on 16 vCPUs (AMD EPYC), summing to 33 s.", "r²SCAN+rVV10+SOC single point with band energies (32 atoms, 18 k-points, bands at 12 k-points): 15 s on 16 vCPUs (AMD EPYC).", "Together these used 37 vCPU-minutes."]}}